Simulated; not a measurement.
{"formula": "CuTiPS5", "space_group": "P-1", "property": "spin–orbit splittings at the band edges", "method": {"name": "r²SCAN with spin–orbit coupling", "program": "dft", "known_error": "In our tests on 11 semiconductors with no atom heavier than tellurium, r²SCAN's split-off energies were typically 5% under the measured ones (in Carrier and Wei, arXiv:cond-mat/0403409), while its gaps are usually too narrow, and its spin splittings have had only one test against measurement (Sakano et al., arXiv:1205.3005)."}, "notes": ["The bands, and so the gap, were made self-consistent with spin–orbit coupling, with no atom moved.", "The crystal has an inversion, which with time reversal keeps every level twofold, so no band's spins are split.", "Coordinates of k are in the reciprocal axes of the conventional cell.", "The remaining notes are on the crystal's structure and ground state.", "r²SCAN+rVV10 puts Cu's and Ag's filled d levels too high, so such a compound's gap is typically 0.6 to 1.1 eV too narrow, and can close."], "values": {"r²SCAN_gap_without_the_coupling_eV": 0.73, "r²SCAN_gap_with_the_coupling_eV": 0.73, "valence_top_at": "near k = (0, 0.5, 0.04)", "conduction_bottom_at": "near k = (0, 0, 0.33)", "valence_spin_splitting_meV": 0, "valence_spin_splitting_coefficient_α_eV_Å": 0, "conduction_spin_splitting_meV": 0, "conduction_spin_splitting_coefficient_α_eV_Å": 0}, "structure": {"cell": {"a": 6.962, "b": 6.861, "c": 14.636, "alpha": 78.11, "beta": 89.94, "gamma": 76.73}, "sites": [["Cu", "2i", 0.0364, 0.3402, 0.3684], ["Cu", "2i", 0.4458, 0.7389, 0.8579], ["Ti", "2i", 0.2268, 0.4994, 0.4999], ["Ti", "2i", 0.2714, 0.5018, 0], ["P", "2i", 0.0648, 0.2145, 0.1527], ["P", "2i", 0.4638, 0.656, 0.6451], ["S", "2i", 0.0073, 0.4676, 0.884], ["S", "2i", 0.0594, 0.2358, 0.5265], ["S", "2i", 0.0939, 0.0833, 0.2867], ["S", "2i", 0.1505, 0.8641, 0.9231], ["S", "2i", 0.2581, 0.5463, 0.33], ["S", "2i", 0.2782, 0.4518, 0.6703], ["S", "2i", 0.3152, 0.1398, 0.0753], ["S", "2i", 0.4121, 0.8914, 0.706], ["S", "2i", 0.4399, 0.7582, 0.5017], ["S", "2i", 0.4767, 0.6053, 0.0976]], "relaxed_in": "r²SCAN+rVV10", "starting_structure": "a calculated one from the Open Quantum Materials Database"}, "ground_state": {"method": "r²SCAN+rVV10", "program": "dft", "energy_above_hull_meV_per_atom": 0, "magnetic_order": "none"}, "notes_on_the_results": {"notes": ["Without the coupling, neither edge is a threefold level that lies clear of the other bands, so no split-off energy is given."]}, "run_times": {"this_property": ["r²SCAN single point, 2 runs (32 atoms): 9 s (18 k-points) and 26 s (72 k-points) on 16 vCPUs (AMD EPYC).", "r²SCAN single point with band energies, 2 runs (32 atoms, 40 k-points): 29 s (bands at 51 k-points) and 49 s (bands at 131 k-points) on 16 vCPUs (AMD EPYC).", "r²SCAN+SOC single point with band energies (32 atoms, 24 k-points, with a search for the band edges over many further k-points): 57 s on 16 vCPUs (AMD EPYC).", "Together these used 45 vCPU-minutes."]}}